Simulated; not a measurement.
{"formula": "Ag2WO4", "space_group": "Fd-3m", "property": "the gap, split-off energies, and Rashba and valley splittings of an insulator", "method": {"name": "a study of the band edges with spin–orbit coupling, starting from the crystal as relaxed in r²SCAN", "program": "dft", "settings": {"functional": "r2SCAN"}, "run_in": "r²SCAN with spin–orbit coupling", "as_run": ["The DFT code calculated the crystal again in r²SCAN with spin–orbit coupling, self-consistently and with no atom moved."], "in_general": "The DFT code finds the band edges self-consistently with spin–orbit coupling, on the ground state's structure. A Rashba or other linear coefficient is half the slope at which the spins' branches part, from where time reversal joins them. In r²SCAN, split-off energies lie typically 5% under the measurements in Carrier and Wei (arXiv:cond-mat/0403409). One giant Rashba splitting matches Sakano's photoemission (arXiv:1205.3005). The gaps are too narrow. The DFT code gives the levels and spins. Our own scripts take their differences and slopes, and take the crystal field out of a split-off energy by Hopfield's model."}, "notes": ["The DFT code calculated the crystal again in r²SCAN with spin–orbit coupling, self-consistently and with no atom moved.", "The crystal has an inversion, which with time reversal keeps every level twofold, so no band's spins are split."], "structure": {"origin_choice": 2, "cell": {"a": 9.345}, "sites": [["Ag", "16c", 0, 0, 0], ["W", "8b", 0.375, 0.375, 0.375], ["O", "32e", 0.2646, 0.2646, 0.2646]], "relaxed_in": "r²SCAN", "starting_structure": "a calculated one from the Open Quantum Materials Database"}, "values": {"band_gap_with_spin–orbit_coupling_in_r²SCAN_in_eV": 2.03, "split-off_energy_of_the_valence_edge_in_r²SCAN_in_eV": 0.081, "spin_splitting_at_the_valence_edge_in_r²SCAN_in_meV": 0, "linear_coefficient_of_the_valence_edge's_spin_splitting_in_r²SCAN_in_eV_Å": 0, "share_of_Rashba's_pattern_in_the_valence_edge's_spins_in_r²SCAN_in_%": 0, "share_of_the_valence_edge's_spins_on_one_axis_in_r²SCAN_in_%": null, "overall_share_of_the_valence_edge's_spins_on_one_axis_in_r²SCAN_in_%": null, "split-off_energy_of_the_conduction_edge_in_r²SCAN_in_eV": null, "spin_splitting_at_the_conduction_edge_in_r²SCAN_in_meV": 0, "linear_coefficient_of_the_conduction_edge's_spin_splitting_in_r²SCAN_in_eV_Å": 0, "share_of_Rashba's_pattern_in_the_conduction_edge's_spins_in_r²SCAN_in_%": 0, "share_of_the_conduction_edge's_spins_on_one_axis_in_r²SCAN_in_%": null, "overall_share_of_the_conduction_edge's_spins_on_one_axis_in_r²SCAN_in_%": null, "valley_splitting_of_the_valence_edge_in_r²SCAN_in_meV": 0}, "notes_on_the_results": {"notes": ["Band gap with the coupling: 2.03 eV, direct, at Γ, against 2.11 eV without it.", "Without the coupling, the valence edge at Γ is a threefold level. With it, the edge there is twofold, counting spins, and a fourfold level lies 81 meV lower, which is the split-off energy. The coupling has the reverse of its sign in p orbitals, so papers often give this energy a minus sign.", "Without the coupling, the conduction edge isn't a threefold level that lies clear of the other bands, so it gets no split-off energy."]}, "run_times": {"this_calculation": ["r²SCAN+SOC single point with band energies (14 atoms, 4×4×4 k-mesh, with a search for the band edges over many further k-points): 17 s on 16 vCPUs (Intel Xeon)."]}}